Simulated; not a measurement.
{"series": "Ir in place of Al at the asymmetric 52.2° boundary (3 -4 0)/(2 -11 10) (Σ75) of IrAl (CsCl type)", "what_changes": "the coverage", "about": "These values are gathered from the members' own records, and the series may have further members that aren't given here. A pair of members is compared in the methods that have both. The methods disagree on it if two put it in opposite orders, each by more than any stated margin, and it's otherwise too close to tell if one is within that margin. Signs are counted likewise. A percentage is null where the mean size is within the margin. Agreement between methods doesn't show that they're right.", "quantities": [{"quantity": "the added specific resistance at 300 K, in fΩ m²", "methods_and_checks": ["Plane-wave DFT, of one flat boundary in a small repeat, which r²SCAN relaxed from learned potentials' proposals. Clean, it has about 9.7 fΩ m² in r²SCAN. A resistance is from the Landauer transmission, and leaves out the perfect crystals' ballistic one. We found no usable measurement of what a known amount of an impurity adds to a boundary's resistance. On elemental metals' clean boundaries this method missed its lab check, as in earlier studies, since real polycrystals resisted up to several times as much. These energies haven't been compared with measurements."], "members": [{"member": "1.49 per nm²", "note": "The added resistance includes any change of the host's own form, which wasn't told apart from the guests' effect. Fewer than two of the independent searches ended on a form that r²SCAN puts within 0.03 J/m² of this one, so a lower one may well exist. In r²SCAN, PBEsol, LAK and PBEsol+SOC: a crystal's potential in the slab strays from its bulk's by over 0.15 eV somewhere, so the slab may be too short.", "r²SCAN": -0.83, "PBEsol": -0.88, "LAK": -0.84, "PBEsol+SOC": -0.84}, {"member": "2.98 per nm²", "note": "The added resistance includes any change of the host's own form, which wasn't told apart from the guests' effect. In r²SCAN, PBEsol, LAK and PBEsol+SOC: a crystal's potential in the slab strays from its bulk's by over 0.15 eV somewhere, so the slab may be too short.", "r²SCAN": -1.21, "PBEsol": -1.01, "LAK": -1.37, "PBEsol+SOC": -0.87}, {"member": "5.95 per nm²", "note": "The added resistance includes any change of the host's own form, which wasn't told apart from the guests' effect. In r²SCAN, PBEsol, LAK and PBEsol+SOC: a crystal's potential in the slab strays from its bulk's by over 0.15 eV somewhere, so the slab may be too short.", "r²SCAN": -0.52, "PBEsol": -0.66, "LAK": -0.1, "PBEsol+SOC": -1.07}], "agreement": {"margin": 0.2, "all methods": {"on_each_member's_sign": {"agree": 2, "disagree": 0, "too_close_to_tell": 1}, "on_each_pair's_order": {"agree": 0, "disagree": 1, "too_close_to_tell": 2}}, "PBEsol against r²SCAN": {"on_each_member's_sign": {"agree": 3, "disagree": 0}, "on_each_pair's_order": {"agree": 2, "disagree": 0, "too_close_to_tell": 1}, "mean_difference": 0.00333, "mean_absolute_difference_as_percent_of_the_mean_size": 15.2, "mean_absolute_difference_in_changes_between_members_as_percent_of_their_mean_size": 49.3}, "LAK against r²SCAN": {"on_each_member's_sign": {"agree": 2, "disagree": 0, "too_close_to_tell": 1}, "on_each_pair's_order": {"agree": 3, "disagree": 0}, "mean_difference": 0.0833, "mean_absolute_difference_as_percent_of_the_mean_size": 23.0, "mean_absolute_difference_in_changes_between_members_as_percent_of_their_mean_size": 84.1}, "PBEsol+SOC against r²SCAN": {"on_each_member's_sign": {"agree": 3, "disagree": 0}, "on_each_pair's_order": {"agree": 0, "disagree": 1, "too_close_to_tell": 2}, "mean_difference": -0.0733, "mean_absolute_difference_as_percent_of_the_mean_size": 35.2, "mean_absolute_difference_in_changes_between_members_as_percent_of_their_mean_size": 129.0}}}, {"quantity": "the segregation energy from the bulk, in eV for each guest, which favours the boundary if negative", "methods_and_checks": ["Plane-wave DFT, of one flat boundary in a small repeat, which r²SCAN relaxed from learned potentials' proposals. Clean, it has about 9.7 fΩ m² in r²SCAN. A resistance is from the Landauer transmission, and leaves out the perfect crystals' ballistic one. We found no usable measurement of what a known amount of an impurity adds to a boundary's resistance. On elemental metals' clean boundaries this method missed its lab check, as in earlier studies, since real polycrystals resisted up to several times as much. These energies haven't been compared with measurements."], "members": [{"member": "1.49 per nm²", "note": "The added resistance includes any change of the host's own form, which wasn't told apart from the guests' effect. Fewer than two of the independent searches ended on a form that r²SCAN puts within 0.03 J/m² of this one, so a lower one may well exist. In r²SCAN, PBEsol, LAK and PBEsol+SOC: a crystal's potential in the slab strays from its bulk's by over 0.15 eV somewhere, so the slab may be too short.", "r²SCAN": -2.32, "PBEsol": -2.01, "RPBE": -1.95}, {"member": "2.98 per nm²", "note": "The added resistance includes any change of the host's own form, which wasn't told apart from the guests' effect. In r²SCAN, PBEsol, LAK and PBEsol+SOC: a crystal's potential in the slab strays from its bulk's by over 0.15 eV somewhere, so the slab may be too short.", "r²SCAN": -1.97, "PBEsol": -1.74, "RPBE": -1.68}, {"member": "5.95 per nm²", "note": "The added resistance includes any change of the host's own form, which wasn't told apart from the guests' effect. In r²SCAN, PBEsol, LAK and PBEsol+SOC: a crystal's potential in the slab strays from its bulk's by over 0.15 eV somewhere, so the slab may be too short.", "r²SCAN": -1.73, "PBEsol": -1.54, "RPBE": -1.46}], "agreement": {"margin": 0.1, "all methods": {"on_each_member's_sign": {"agree": 3, "disagree": 0}, "on_each_pair's_order": {"agree": 3, "disagree": 0}}, "PBEsol against r²SCAN": {"on_each_member's_sign": {"agree": 3, "disagree": 0}, "on_each_pair's_order": {"agree": 3, "disagree": 0}, "mean_difference": 0.243, "mean_absolute_difference_as_percent_of_the_mean_size": 12.1, "mean_absolute_difference_in_changes_between_members_as_percent_of_their_mean_size": 20.3}, "RPBE against r²SCAN": {"on_each_member's_sign": {"agree": 3, "disagree": 0}, "on_each_pair's_order": {"agree": 3, "disagree": 0}, "mean_difference": 0.31, "mean_absolute_difference_as_percent_of_the_mean_size": 15.4, "mean_absolute_difference_in_changes_between_members_as_percent_of_their_mean_size": 16.9}}}]}